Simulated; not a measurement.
{"material": "amorphous Zn₀.₉Ti₀.₁O₁.₁ on monolayer MoS₂", "family": "amorphous insulators on monolayer channels", "design": {"channel": "MoS2", "host": "Zn", "guest": "Ti", "share": 0.1, "nitrogen": 0}, "what": "one periodic stack of amorphous Zn₀.₉Ti₀.₁O₁.₁ and monolayer MoS₂, with two interfaces", "formula": "Mo12Ti7Zn63H8O81S24", "method": "A stack is periodic, with one perfect trigonal prismatic sheet of 12 formula units between the two faces of a film of the insulator. The film was melted and quenched alone by the learned potential PET-MAD, with every mass set to 25 u, and four hydrogens on each face, which extra anions balance (two H₂O in an oxide). Restraints kept it within 21 Å, the anions apart, and each hydrogen on an anion near its face. That potential, with D3's dispersion, laid the sheet on the film and set the stack's height. Then r²SCAN+rVV10 relaxed its atoms for up to about eight steps at Γ, and r²SCAN at one other k-point lined up the sheet and the film's middle by the potentials at their atoms. The insulator's edges are medians over 6 cells of the glass alone, which PET-MAD quenched and r²SCAN relaxed. They are from PBE0 with 1/ε∞ of exact exchange, in one snapshot of PET-MAD's zero-point and 300 K vibrations. The sheet is cut from the 2H crystal, as r²SCAN+rVV10 relaxes that. Its edges are the free sheet's in HSE06, each moved as spin–orbit coupling moves r²SCAN's. The code is our DFT code, but for the crystal, the spin–orbit shifts and the glass's ε∞, which are VASP's.", "check_against_measurements": {"summary": "This method failed its check, against 20 barriers for holes by photoemission on MoS₂ and WS₂ of one or more layers. A change of insulator was 1.31 eV off (root mean square), where 0.5 was allowed and predicting no change gives 1.28. The values were 1.0 eV off, and the worst, one each of TiO₂ and ZnO, 2.5 eV. Three changes of channel on silica were 0.95 eV off, against 0.57. Six conduction edges by internal photoemission were from 0.4 eV too low to 1.4 eV too high. These figures are from before hydrogen was tethered to the anions in the melt. The channel's gap, which the barrier for electrons subtracts, is unchecked, as are the density, the permittivity and the bonds.", "properties": {}}, "caveats": ["The barriers rest on the dipoles of the film's faces, which the potential and the assumed amount of hydrogen set, and the standard errors leave that out. The potential feels no long-range field, and nothing keeps a film unpolarised. So a stack's barriers are for the film's middle, between faces whose own can differ by 2 eV. An insulator that is grown on a sheet may meet it quite differently, and its screening of the sheet's gap isn't included.", "A stack has a gap if r²SCAN gives it over 0.3 eV at its one k-point. The others are averaged in, and the mean is unsound if they are the majority.", "By our own rule, a cell is partly crystallised if its cations' strongest Bragg peak is over half a perfect crystal's. Glassy ones have 0.15 to 0.4 of it, and some lie between.", "The hybrid's gaps of these glasses can miss those of real films by about 2 eV either way. Silica's is 9.9 eV against a measured 8.9 (Afanas'ev and Stesmans, 2000).", "The quick quench leaves defects in some films, such as molecules of water, or silicon with under four anions."], "against_photoemission": "This very pair wasn't compared. In the check's ZnO on multilayer MoS₂, the barrier for holes is 2.50 eV below one group's measured value. This design may miss by another amount.", "this_stack": {"electron_barrier_ev": 1.007, "hole_barrier_ev": 0.287, "r2scan_gap_at_one_k_point_ev": 1.224}, "mean_of_all_stacks": {"electron_barrier_ev": 0.715, "hole_barrier_ev": 0.578, "percent_with_a_gap": 100.0}, "partly_crystallised": false, "strongest_bragg_peak_of_the_cations": 0.209, "closest_pair_across_without_hydrogen": {"atoms": "S–Zn", "angstrom": 2.69}, "hydrogens_on_no_anion": 0, "oxygens_with_two_or_more_hydrogens": 0, "quench_ps": 15.9, "structure_from_learned_potential": {"lattice_angstrom": [[11.0, 0.0, 0.0], [-5.5, 9.526, 0.0], [0.0, 0.0, 26.118]], "sites_fractional": [["Mo", 0.1865, 0.6569, 0.0627], ["S", 0.8532, 0.3251, 0.0026], ["S", 0.855, 0.326, 0.1223], ["Mo", 0.3539, 0.9925, 0.0631], ["S", 0.0201, 0.6586, 0.0034], ["S", 0.0199, 0.655, 0.1229], ["Mo", 0.1874, 0.1586, 0.0632], ["S", 0.8545, 0.8224, 0.006], ["S", 0.8541, 0.825, 0.1238], ["Mo", 0.3518, 0.4899, 0.0628], ["S", 0.021, 0.1577, 0.0033], ["S", 0.0225, 0.1621, 0.1223], ["Mo", 0.5204, 0.8259, 0.0634], ["S", 0.1875, 0.4917, 0.0026], ["S", 0.1854, 0.49, 0.1222], ["Mo", 0.5204, 0.3249, 0.0636], ["S", 0.1862, 0.9907, 0.004], ["S", 0.1884, 0.9937, 0.1232], ["Mo", 0.6872, 0.6561, 0.0645], ["S", 0.3544, 0.3244, 0.0042], ["S", 0.353, 0.3251, 0.1229], ["Mo", 0.8558, 0.9931, 0.0637], ["S", 0.5223, 0.6585, 0.0048], ["S", 0.5178, 0.6555, 0.1221], ["Mo", 0.6874, 0.1613, 0.0627], ["S", 0.3541, 0.8258, 0.0034], ["S", 0.3524, 0.8245, 0.1225], ["Mo", 0.8534, 0.4908, 0.0628], ["S", 0.5198, 0.159, 0.0035], ["S", 0.5208, 0.159, 0.1229], ["Mo", 0.0216, 0.824, 0.0645], ["S", 0.6868, 0.4917, 0.004], ["S", 0.6878, 0.4903, 0.1234], ["Mo", 0.0205, 0.3253, 0.0621], ["S", 0.6885, 0.9937, 0.0041], ["S", 0.6902, 0.9979, 0.1219], ["Zn", 0.3945, 0.6919, 0.3633], ["O", 0.1743, 0.2794, 0.7777], ["Zn", 0.4222, 0.2129, 0.3368], ["O", 0.9237, 0.3654, 0.7708], ["Zn", 0.6122, 0.5306, 0.7501], ["Zn", 0.9795, 0.964, 0.5994], ["Ti", 0.5966, 0.9784, 0.8163], ["O", 0.4209, 0.3782, 0.3578], ["O", 0.4154, 0.6681, 0.8924], ["Zn", 0.0289, 0.4843, 0.481], ["O", 0.9722, 0.5916, 0.4331], ["Zn", 0.2018, 0.9275, 0.2711], ["O", 0.0704, 0.1368, 0.4582], ["O", 0.4293, 0.4073, 0.4656], ["Zn", 0.7533, 0.2677, 0.5311], ["Zn", 0.2488, 0.4768, 0.7794], ["Zn", 0.2825, 0.7916, 0.7433], ["O", 0.1947, 0.3648, 0.5462], ["Zn", 0.1595, 0.0007, 0.3619], ["O", 0.2292, 0.6355, 0.233], ["O", 0.7489, 0.6413, 0.5215], ["O", 0.8886, 0.4765, 0.2688], ["Zn", 0.4135, 0.9772, 0.4017], ["O", 0.1646, 0.5321, 0.8355], ["O", 0.106, 0.62, 0.536], ["O", 0.6108, 0.0691, 0.5602], ["Zn", 0.7502, 0.178, 0.4223], ["O", 0.4184, 0.5275, 0.2585], ["O", 0.8877, 0.0427, 0.7143], ["O", 0.6486, 0.587, 0.8832], ["O", 0.459, 0.1772, 0.6278], ["O", 0.3289, 0.9101, 0.5728], ["Zn", 0.2262, 0.3352, 0.4717], ["O", 0.5687, 0.326, 0.2702], ["O", 0.2077, 0.8378, 0.8729], ["O", 0.8353, 0.9372, 0.9097], ["O", 0.1025, 0.7567, 0.77], ["Zn", 0.8099, 0.4589, 0.3926], ["Zn", 0.0384, 0.0605, 0.7561], ["O", 0.3062, 0.0802, 0.4125], ["Zn", 0.0797, 0.401, 0.3751], ["O", 0.0715, 0.3097, 0.3018], ["Zn", 0.6867, 0.8259, 0.4265], ["Zn", 0.0551, 0.6289, 0.2439], ["O", 0.7217, 0.4916, 0.6347], ["Zn", 0.9232, 0.8451, 0.231], ["O", 0.4554, 0.5289, 0.7955], ["O", 0.691, 0.8771, 0.81], ["Ti", 0.8337, 0.4153, 0.6445], ["Zn", 0.5958, 0.7016, 0.276], ["O", 0.3574, 0.3947, 0.6804], ["O", 0.7298, 0.1314, 0.2705], ["O", 0.202, 0.5804, 0.3424], ["O", 0.8857, 0.3657, 0.5864], ["O", 0.3321, 0.1365, 0.5217], ["O", 0.6244, 0.1094, 0.7678], ["O", 0.0683, 0.803, 0.2244], ["Zn", 0.6745, 0.7677, 0.5381], ["O", 0.0135, 0.7931, 0.5975], ["O", 0.472, 0.7206, 0.5212], ["Zn", 0.077, 0.1383, 0.2852], ["Zn", 0.4024, 0.8366, 0.6278], ["O", 0.3954, 0.9707, 0.2382], ["Zn", 0.4049, 0.7924, 0.2481], ["O", 0.4616, 0.4439, 0.5811], ["O", 0.5589, 0.0762, 0.4546], ["O", 0.0895, 0.0156, 0.8223], ["O", 0.7296, 0.5668, 0.3593], ["O", 0.8715, 0.3258, 0.372], ["Zn", 0.1562, 0.5293, 0.6693], ["Zn", 0.7424, 0.5159, 0.2863], ["Zn", 0.736, 0.8723, 0.6843], ["Zn", 0.7769, 0.8027, 0.8544], ["O", 0.7454, 0.2558, 0.6843], ["Zn", 0.2722, 0.0343, 0.6627], ["O", 0.9865, 0.9896, 0.3378], ["O", 0.2492, 0.111, 0.295], ["O", 0.6269, 0.3738, 0.4264], ["Zn", 0.4258, 0.5929, 0.6796], ["O", 0.2016, 0.1019, 0.7151], ["Zn", 0.6865, 0.3086, 0.757], ["O", 0.7317, 0.9295, 0.4934], ["Zn", 0.9579, 0.57, 0.7504], ["Zn", 0.1677, 0.2307, 0.6685], ["O", 0.3141, 0.3178, 0.8831], ["O", 0.5313, 0.3321, 0.7296], ["Zn", 0.4803, 0.2151, 0.4614], ["Zn", 0.8142, 0.0972, 0.8983], ["Zn", 0.5657, 0.0653, 0.6947], ["Zn", 0.8114, 0.6641, 0.5966], ["O", 0.9838, 0.2359, 0.869], ["Zn", 0.5203, 0.7213, 0.7768], ["Zn", 0.7323, 0.0213, 0.6008], ["O", 0.5998, 0.8387, 0.2189], ["Zn", 0.5533, 0.9332, 0.5013], ["O", 0.9893, 0.5465, 0.6784], ["O", 0.5201, 0.6529, 0.4081], ["O", 0.8826, 0.2732, 0.4817], ["O", 0.9505, 0.0292, 0.2283], ["O", 0.1792, 0.4693, 0.4426], ["Zn", 0.2905, 0.2588, 0.5684], ["O", 0.6086, 0.6897, 0.7135], ["Zn", 0.2231, 0.4915, 0.2774], ["Zn", 0.9095, 0.1104, 0.5008], ["Zn", 0.6404, 0.0066, 0.3328], ["Zn", 0.3426, 0.2831, 0.747], ["Zn", 0.9053, 0.2284, 0.7162], ["Zn", 0.9373, 0.0301, 0.402], ["Zn", 0.1382, 0.2032, 0.8481], ["O", 0.0588, 0.3242, 0.6634], ["O", 0.4184, 0.8275, 0.8009], ["O", 0.5185, 0.8107, 0.3109], ["O", 0.1691, 0.1043, 0.6139], ["Zn", 0.2861, 0.7216, 0.8627], ["O", 0.8608, 0.8205, 0.4193], ["Ti", 0.4625, 0.1163, 0.565], ["O", 0.6028, 0.9335, 0.6551], ["Zn", 0.7788, 0.0205, 0.229], ["O", 0.9117, 0.7423, 0.8515], ["Zn", 0.4432, 0.5136, 0.8698], ["Zn", 0.5135, 0.3785, 0.6489], ["Zn", 0.1771, 0.039, 0.4717], ["O", 0.2866, 0.6165, 0.7276], ["O", 0.5074, 0.0866, 0.3397], ["Zn", 0.5596, 0.1441, 0.2656], ["Zn", 0.3583, 0.6416, 0.4599], ["O", 0.7498, 0.0126, 0.3909], ["O", 0.8751, 0.4349, 0.8737], ["Zn", 0.8896, 0.314, 0.2948], ["O", 0.0936, 0.8059, 0.3395], ["Zn", 0.0293, 0.3083, 0.5879], ["Ti", 0.9834, 0.3897, 0.8391], ["O", 0.9172, 0.1041, 0.5753], ["Zn", 0.1366, 0.6937, 0.3853], ["Zn", 0.3602, 0.5498, 0.5662], ["O", 0.7696, 0.511, 0.7771], ["O", 0.327, 0.6361, 0.6255], ["O", 0.3585, 0.9266, 0.6872], ["Zn", 0.9019, 0.7101, 0.4669], ["O", 0.3315, 0.7819, 0.4178], ["Zn", 0.5754, 0.4587, 0.5215], ["O", 0.7704, 0.7071, 0.2722], ["O", 0.5958, 0.2924, 0.5329], ["O", 0.6338, 0.051, 0.878], ["O", 0.7738, 0.8261, 0.6087], ["Ti", 0.0914, 0.8475, 0.8293], ["Zn", 0.886, 0.769, 0.347], ["Ti", 0.5432, 0.4813, 0.4025], ["Ti", 0.138, 0.7892, 0.5511], ["O", 0.0883, 0.8507, 0.4944], ["Zn", 0.7938, 0.5404, 0.8521], ["H", 0.4987, 0.3386, 0.2525], ["H", 0.3773, 0.9738, 0.2021], ["H", 0.4138, 0.523, 0.2216], ["H", 0.5943, 0.8002, 0.1851], ["H", 0.6667, 0.5917, 0.9196], ["H", 0.4792, 0.7283, 0.9182], ["H", 0.9248, 0.9573, 0.923], ["H", 0.3327, 0.2788, 0.913]]}, "structure_after_r2scan": {"lattice_angstrom": [[11.0, 0.0, 0.0], [-5.5, 9.526, 0.0], [0.0, 0.0, 26.118]], "sites_fractional": [["Mo", 0.2674, 0.7028, 0.0621], ["S", 0.9363, 0.3721, 0.0031], ["S", 0.9361, 0.3719, 0.1233], ["Mo", 0.436, 0.0382, 0.0622], ["S", 0.1015, 0.7037, 0.0025], ["S", 0.1033, 0.7038, 0.1232], ["Mo", 0.2685, 0.2045, 0.0627], ["S", 0.9388, 0.8711, 0.0038], ["S", 0.9357, 0.8706, 0.1228], ["Mo", 0.4339, 0.5366, 0.062], ["S", 0.102, 0.204, 0.0028], ["S", 0.1025, 0.2039, 0.123], ["Mo", 0.6019, 0.8712, 0.0614], ["S", 0.2659, 0.5348, 0.0025], ["S", 0.2686, 0.5374, 0.1226], ["Mo", 0.6024, 0.3717, 0.063], ["S", 0.2685, 0.0373, 0.0029], ["S", 0.2688, 0.0378, 0.1225], ["Mo", 0.77, 0.7045, 0.0624], ["S", 0.4359, 0.3704, 0.0029], ["S", 0.4348, 0.3715, 0.1225], ["Mo", 0.9369, 0.0381, 0.0629], ["S", 0.602, 0.7033, 0.0024], ["S", 0.6017, 0.7029, 0.1207], ["Mo", 0.7691, 0.2069, 0.063], ["S", 0.4342, 0.8707, 0.0019], ["S", 0.4345, 0.8692, 0.1209], ["Mo", 0.9366, 0.5384, 0.0631], ["S", 0.6027, 0.2059, 0.0027], ["S", 0.6019, 0.205, 0.1228], ["Mo", 0.1029, 0.8697, 0.0633], ["S", 0.7697, 0.5375, 0.0029], ["S", 0.7696, 0.5386, 0.1229], ["Mo", 0.1016, 0.37, 0.0631], ["S", 0.771, 0.0422, 0.0032], ["S", 0.769, 0.0389, 0.1218], ["Zn", 0.3765, 0.6963, 0.3628], ["O", 0.1534, 0.2582, 0.78], ["Zn", 0.4004, 0.2022, 0.3505], ["O", 0.9092, 0.3469, 0.7729], ["Zn", 0.5884, 0.5112, 0.7514], ["Zn", 0.9575, 0.9476, 0.5984], ["Ti", 0.5735, 0.9571, 0.8171], ["O", 0.384, 0.3701, 0.3555], ["O", 0.3988, 0.657, 0.8965], ["Zn", 0.0056, 0.4686, 0.4822], ["O", 0.9372, 0.5702, 0.4363], ["Zn", 0.2262, 0.9839, 0.2427], ["O", 0.0535, 0.1253, 0.4561], ["O", 0.413, 0.4059, 0.4649], ["Zn", 0.7345, 0.2521, 0.5331], ["Zn", 0.2246, 0.4555, 0.7802], ["Zn", 0.2605, 0.7751, 0.7434], ["O", 0.173, 0.349, 0.5454], ["Zn", 0.1423, 0.9664, 0.3449], ["O", 0.2166, 0.6668, 0.2396], ["O", 0.7268, 0.627, 0.5214], ["O", 0.8836, 0.4952, 0.2763], ["Zn", 0.3956, 0.9659, 0.4002], ["O", 0.1452, 0.5059, 0.8399], ["O", 0.0863, 0.6071, 0.5365], ["O", 0.588, 0.0528, 0.5602], ["Zn", 0.7381, 0.1679, 0.4228], ["O", 0.404, 0.5465, 0.2592], ["O", 0.8652, 0.0241, 0.7153], ["O", 0.6227, 0.5595, 0.8823], ["O", 0.4382, 0.1616, 0.6271], ["O", 0.3054, 0.8969, 0.5739], ["Zn", 0.2057, 0.3227, 0.4706], ["O", 0.5638, 0.3441, 0.2609], ["O", 0.1842, 0.8159, 0.8751], ["O", 0.7954, 0.892, 0.9109], ["O", 0.0807, 0.7347, 0.7723], ["Zn", 0.778, 0.441, 0.3925], ["Zn", 0.0171, 0.0431, 0.7571], ["O", 0.272, 0.0525, 0.4038], ["Zn", 0.0646, 0.3974, 0.375], ["O", 0.0637, 0.3214, 0.3012], ["Zn", 0.6698, 0.8202, 0.4242], ["Zn", 0.056, 0.6736, 0.2701], ["O", 0.6997, 0.4754, 0.6355], ["Zn", 0.92, 0.8732, 0.249], ["O", 0.4328, 0.5115, 0.7968], ["O", 0.6641, 0.8535, 0.8081], ["Ti", 0.8123, 0.3995, 0.6461], ["Zn", 0.5847, 0.7146, 0.2776], ["O", 0.3335, 0.3744, 0.6804], ["O", 0.7234, 0.1449, 0.2713], ["O", 0.1829, 0.5823, 0.3448], ["O", 0.8656, 0.3503, 0.5881], ["O", 0.3153, 0.1218, 0.5181], ["O", 0.602, 0.0913, 0.7697], ["O", 0.0575, 0.8261, 0.2285], ["Zn", 0.653, 0.7535, 0.5369], ["O", 0.9896, 0.7771, 0.5968], ["O", 0.4508, 0.7065, 0.5215], ["Zn", 0.0796, 0.1572, 0.2862], ["Zn", 0.3812, 0.8211, 0.6278], ["O", 0.4132, 0.0012, 0.2297], ["Zn", 0.4011, 0.812, 0.2491], ["O", 0.4379, 0.4278, 0.5814], ["O", 0.5422, 0.0609, 0.4533], ["O", 0.0717, 0.9971, 0.8234], ["O", 0.6958, 0.5519, 0.3619], ["O", 0.8544, 0.3186, 0.3732], ["Zn", 0.1352, 0.5117, 0.6701], ["Zn", 0.7248, 0.5189, 0.286], ["Zn", 0.7129, 0.8537, 0.6849], ["Zn", 0.7452, 0.7718, 0.8506], ["O", 0.7239, 0.2398, 0.6862], ["Zn", 0.2508, 0.0174, 0.6617], ["O", 0.977, 0.985, 0.3305], ["O", 0.2491, 0.1207, 0.2915], ["O", 0.5764, 0.3327, 0.4136], ["Zn", 0.4034, 0.5722, 0.678], ["O", 0.1765, 0.082, 0.714], ["Zn", 0.6607, 0.2887, 0.7575], ["O", 0.711, 0.916, 0.4926], ["Zn", 0.9367, 0.5469, 0.7529], ["Zn", 0.1439, 0.2104, 0.6674], ["O", 0.2837, 0.3062, 0.8914], ["O", 0.5071, 0.313, 0.7304], ["Zn", 0.4725, 0.1999, 0.4641], ["Zn", 0.7905, 0.0634, 0.9006], ["Zn", 0.5452, 0.0475, 0.6959], ["Zn", 0.7874, 0.6473, 0.5968], ["O", 0.957, 0.206, 0.8708], ["Zn", 0.4891, 0.7001, 0.7741], ["Zn", 0.7102, 0.001, 0.6], ["O", 0.5991, 0.8597, 0.2198], ["Zn", 0.5317, 0.917, 0.5006], ["O", 0.9683, 0.5289, 0.6802], ["O", 0.4994, 0.6483, 0.4064], ["O", 0.8638, 0.2588, 0.4833], ["O", 0.9524, 0.0527, 0.2271], ["O", 0.159, 0.4588, 0.4431], ["Zn", 0.2686, 0.242, 0.5665], ["O", 0.5846, 0.6689, 0.7132], ["Zn", 0.2076, 0.5101, 0.2768], ["Zn", 0.8921, 0.0943, 0.4995], ["Zn", 0.6357, 0.0161, 0.3323], ["Zn", 0.3181, 0.2626, 0.7465], ["Zn", 0.8836, 0.2102, 0.7167], ["Zn", 0.9313, 0.0226, 0.3968], ["Zn", 0.1189, 0.1833, 0.8504], ["O", 0.0372, 0.3063, 0.6637], ["O", 0.3939, 0.8085, 0.802], ["O", 0.5062, 0.8196, 0.3126], ["O", 0.1492, 0.0874, 0.612], ["Zn", 0.2635, 0.7003, 0.8633], ["O", 0.846, 0.8163, 0.4189], ["Ti", 0.4415, 0.0998, 0.5646], ["O", 0.5819, 0.9178, 0.6553], ["Zn", 0.7801, 0.0427, 0.2287], ["O", 0.888, 0.721, 0.8524], ["Zn", 0.4179, 0.4983, 0.8709], ["Zn", 0.4912, 0.3616, 0.6487], ["Zn", 0.1599, 0.0244, 0.466], ["O", 0.2668, 0.5987, 0.7291], ["O", 0.4914, 0.082, 0.3388], ["Zn", 0.5578, 0.1683, 0.27], ["Zn", 0.3411, 0.6282, 0.459], ["O", 0.7429, 0.008, 0.3893], ["O", 0.8526, 0.4105, 0.8755], ["Zn", 0.8813, 0.3273, 0.2957], ["O", 0.0478, 0.7643, 0.3409], ["Zn", 0.0082, 0.291, 0.5879], ["Ti", 0.9617, 0.3641, 0.8416], ["O", 0.896, 0.0872, 0.5746], ["Zn", 0.1098, 0.679, 0.3927], ["Zn", 0.3364, 0.5348, 0.5657], ["O", 0.7468, 0.4899, 0.778], ["O", 0.3047, 0.62, 0.6259], ["O", 0.3375, 0.9105, 0.6878], ["Zn", 0.88, 0.7004, 0.4673], ["O", 0.3092, 0.7733, 0.4211], ["Zn", 0.5512, 0.4454, 0.5219], ["O", 0.756, 0.7141, 0.2777], ["O", 0.5783, 0.2809, 0.5318], ["O", 0.6088, 0.0187, 0.8806], ["O", 0.7502, 0.8101, 0.6085], ["Ti", 0.0688, 0.8266, 0.8309], ["Zn", 0.8566, 0.7478, 0.3505], ["Ti", 0.5114, 0.4697, 0.3996], ["Ti", 0.1161, 0.7759, 0.5506], ["O", 0.0695, 0.8389, 0.4935], ["Zn", 0.7739, 0.5177, 0.8529], ["H", 0.4736, 0.3392, 0.2637], ["H", 0.4331, 0.0112, 0.1934], ["H", 0.4034, 0.5202, 0.224], ["H", 0.5986, 0.8172, 0.1872], ["H", 0.6468, 0.5783, 0.9181], ["H", 0.485, 0.7392, 0.9068], ["H", 0.8866, 0.9069, 0.9202], ["H", 0.3301, 0.2595, 0.9058]]}, "definitions": "The barrier for holes is the channel's valence edge less the insulator's, and that for electrons is the insulator's conduction edge less the channel's. By our own rule, the glass's valence edge passes over one filled level for every 20 anions, which in oxides usually puts it 0.2 to 0.7 eV under the highest, and with nitrogen can put it further. Its conduction edge passes over up to as many empty levels that are spread over fewer than ten atoms.", "run_times": ["r²SCAN and HSE06 on the channel in our DFT code, 2 runs (3 to 12 atoms): 8 to 30 s each on 16 vCPUs (AMD EPYC, Intel Xeon).", "melt, quench and vibrations of the glass with PET-MAD, 6 runs (134 atoms): 3,195 to 3,720 s each on 4 vCPUs (AMD EPYC).", "r²SCAN relaxation of the glass in our DFT code, 6 runs (134 atoms): 201 to 1,244 s each on 16 vCPUs (AMD EPYC).", "levels of the glass in our DFT code, once with HSE06 and twice with dielectric-dependent PBE0, 6 runs (134 atoms): 561 to 861 s each on 16 vCPUs (AMD EPYC).", "melt and quench of the film with PET-MAD, 16 runs (159 atoms): 2,853 to 3,255 s each on 4 vCPUs (AMD EPYC).", "relaxation of the sheet on the film with PET-MAD and D3, 16 runs (195 atoms): 641 to 997 s each on 4 vCPUs (AMD EPYC).", "r²SCAN+rVV10 relaxation of the stack in our DFT code, 16 runs (195 atoms): 71 to 270 s each on 16 vCPUs (AMD EPYC, Intel Xeon)."]}